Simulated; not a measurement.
{"material": "amorphous Al₃₇Si₃₄B₂₉ oxynitride with 24% N", "nominal_atomic_percent": {"Al": 14.85, "B": 11.64, "N": 14.37, "O": 45.49, "Si": 13.65}, "how_its_cells_were_made": "The learned potential PET-MAD-S 1.6 cooled 6 melts of about 100 atoms (starting temperature 3900 to 4300 K) at 110 to 120 K/ps, with its pressure corrected to DFT's, to 45% of their starting temperature, and then to 300 K in a few ps. VASP, in r²SCAN+rVV10 without spin, then relaxed each glass's atoms and volume at 0 K. Springs kept the hot anions from pairing. So fast a quench leaves more disorder than a real glass has, and the composition may really crystallise or unmix.", "caution": "Some of these results are doubtful; see the notes after them.", "cell": "Number 3 of 6. One cell's values scatter about the glass's.", "atoms_in_the_cell": {"Al": 15, "B": 12, "N": 15, "O": 46, "Si": 14}, "structure": {"method": "A learned potential's quench, last relaxed in r²SCAN+rVV10 by our DFT code.", "cubic_cell_side_angstrom": 10.423, "positions_angstrom": {"Al": [[8.38, 8.66, 8.48], [4.23, 7.33, 0.68], [4.57, 7.9, 6.96], [4.14, 0.06, 4.63], [6.81, 6.19, 5.08], [5.24, 4.65, 9.99], [8.13, 5.05, 7.76], [1.31, 8.39, 7.58], [7.14, 8.88, 1.24], [6.23, 5.86, 2.09], [8.13, 0.77, 10.09], [0.77, 4.38, 7.25], [1.91, 3.15, 4.19], [9.82, 0.4, 7.44], [7.68, 1.98, 7.22]], "B": [[0.93, 5.5, 4.83], [4.94, 8.17, 3.0], [7.91, 10.18, 5.78], [8.18, 1.28, 2.21], [8.75, 7.11, 3.2], [5.08, 9.44, 9.65], [9.48, 6.45, 5.6], [6.0, 3.93, 6.08], [6.56, 10.21, 3.5], [7.42, 6.33, 9.81], [0.72, 6.9, 10.23], [10.23, 5.44, 1.58]], "N": [[1.04, 8.31, 2.98], [0.33, 5.81, 6.0], [3.24, 1.62, 7.79], [8.69, 1.82, 1.0], [7.53, 9.46, 7.0], [2.03, 4.67, 8.58], [8.75, 0.99, 5.98], [5.4, 4.41, 1.4], [4.8, 6.95, 2.39], [0.76, 5.65, 0.49], [5.99, 1.26, 7.29], [4.15, 6.17, 9.68], [5.32, 8.93, 8.38], [9.45, 7.42, 4.54], [5.01, 2.96, 9.3]], "O": [[3.37, 3.31, 3.28], [7.43, 9.84, 4.59], [10.21, 10.16, 4.28], [6.44, 0.87, 10.23], [7.16, 3.68, 6.95], [2.8, 3.86, 0.74], [9.59, 4.18, 7.84], [0.83, 2.06, 1.9], [0.88, 1.09, 7.08], [7.48, 6.39, 3.38], [8.65, 8.4, 2.32], [10.38, 7.92, 0.22], [5.41, 8.8, 0.4], [1.75, 0.85, 10.13], [7.13, 6.79, 0.64], [1.88, 3.36, 6.12], [5.67, 7.0, 6.02], [0.02, 10.08, 1.32], [4.43, 1.94, 1.37], [8.73, 1.31, 8.54], [2.43, 9.49, 8.26], [8.08, 9.38, 10.12], [6.22, 4.56, 4.94], [9.74, 6.49, 2.28], [1.21, 8.54, 5.82], [2.85, 1.18, 5.11], [1.42, 7.13, 9.02], [8.23, 6.9, 8.82], [10.05, 9.12, 7.95], [6.94, 5.13, 9.29], [8.55, 1.75, 3.43], [9.72, 4.21, 1.89], [8.28, 6.04, 6.18], [1.42, 4.91, 3.85], [3.04, 7.06, 7.27], [2.46, 0.11, 2.23], [3.79, 8.9, 3.55], [2.8, 8.27, 0.99], [0.39, 2.32, 4.47], [5.52, 0.63, 3.83], [6.13, 8.85, 2.91], [4.8, 3.54, 6.58], [0.35, 3.19, 10.13], [4.21, 0.24, 9.8], [7.31, 0.18, 2.2], [4.71, 9.54, 6.05]], "Si": [[10.23, 8.5, 1.73], [1.58, 4.27, 10.18], [0.3, 8.63, 4.5], [4.02, 3.48, 1.83], [2.19, 1.77, 6.49], [1.29, 0.66, 1.26], [5.91, 10.01, 7.19], [9.65, 1.25, 4.5], [10.03, 2.83, 1.11], [2.51, 8.91, 2.42], [4.77, 2.38, 7.74], [5.1, 1.67, 10.38], [2.76, 0.45, 8.94], [2.84, 6.16, 8.63]]}}, "density": {"method": "The volume that VASP's r²SCAN+rVV10 gave after the learned potential's quench.", "known_error": "It was 4% from the measured density (root mean square) in 45 oxide glasses and dense films.", "g_per_cm3": 2.75}, "thermal_conductivity": {"method": "Calculated by the harmonic theory of Allen and Feldman, in r²SCAN+rVV10 without spin, by our plane-wave PAW DFT code. That relaxed the cell's atoms again at its volume, to 0.003 eV/Å, and found its force constants by perturbation theory, at 500 eV and Γ. They were interpolated to 4×4×4 wavevectors, with the long-ranged forces of the Born charges. A mode's diffusivity sums its couplings to the others by the heat flux, and we gave that sum's delta function a Gaussian's standard deviation of 1.7 meV, which is four spacings of the lower half of the modes. The modes have Bose–Einstein statistics, and the structure is frozen at every temperature. Anharmonicity, the long free paths of sound waves, any electrons' heat and a film's interfaces are left out.", "known_error": "It usually reads low, and it failed its check on films. For about 55 bulk oxide glasses at room temperature, it gave a median 0.8 of the measured value, and 0.65 to 1.1 for eight in ten. About a quarter of those were measured as diffusivities, which we multiplied by our own heat capacities. For 19 oxide and nitride films the median was 0.8 too, but that range was 0.5 to 1.6, and it predicted the changes between one laboratory's films no better than assuming none. In–Zn and In–Ga–Zn oxides read 0.45 to 0.75, and no oxide of Hf or Zr could be checked. Other temperatures are nearly unchecked, and the cold values can be much lower still, as Si₃N₄'s was at 100 K.", "at_300_k_w_per_m_k": 1.1, "along_x_y_and_z_at_300_k_w_per_m_k": [1.17, 1.01, 1.11], "by_temperature_w_per_m_k": {"100 K": 0.459, "150 K": 0.697, "200 K": 0.872, "250 K": 1.0, "300 K": 1.1, "400 K": 1.23, "500 K": 1.3, "600 K": 1.35}}, "dielectric_response": {"method": "Perturbation theory in r²SCAN+rVV10 by our DFT code, on a shifted 2×2×2 mesh, with the ions' part from the harmonic modes at Γ. One soft mode can dominate that part in a cell.", "known_error": "These weren't themselves checked against measurements. In 356 oxide cells both constants were a median 2% above those of a method in VASP, whose static constant erred by about 25% against measured oxides. That one was 1.6 to 1.8 times too high for five of nine films with much La or Zr, and only 0.4 to 0.6 of the four highest measured constants, those of Nb₂O₅, SrTa₂O₆, LaLuO₃ and a bismuth borate.", "electronic_dielectric_constant": 2.88, "static_dielectric_constant": 6.72, "mean_born_charges_e": {"Al": 2.83, "B": 2.17, "N": -2.07, "O": -1.78, "Si": 3.18}}, "notes_on_the_results": {"caution": ["In this cell, as last relaxed in r²SCAN+rVV10 by our DFT code, boron has only two neighbours within 2 Å at 1 of 12 sites. The learned potential's fast quench often leaves such atoms, which a real glass needn't have. In r²SCAN+rVV10, cells with them typically have a harmonic mode at 1,800 to 2,100 cm⁻¹, which cells without them lack."]}, "run_times": ["r²SCAN+rVV10 relaxation, perturbation theory with a field and Allen–Feldman sums in our DFT code (102 atoms): 436 s on 16 vCPUs (AMD EPYC)."]}